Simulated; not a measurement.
{"formula": "GdYAg2Se4", "space_group": "Cmm2", "property": "orbital make-up of the electronic states", "method": {"name": "r²SCAN, with Löwdin's projections of the states", "program": "our DFT code", "known_error": "In our tests on 61 crystals, our DFT code and VASP agreed within 0.05 eV on a centre and 1 point on a share nine times in ten, but another choice of orbitals often changes a share by 10 to 60% of itself, and typically moves a centre by 0.1 eV, or by 0.3 for an early metal's d and 0.7 for a metal's p."}, "notes": ["Our DFT code projects the states on free atoms' orbitals, made orthogonal by Löwdin's method, and our own script averages over energy, so counts and shares are approximate.", "A shell's centre is the mean energy of the middle 80% of its filled states, over all its element's atoms, and its marks are the means around their 10% and 90% points. Its count includes its share of the bonds, so a formally empty shell has one too.", "r²SCAN puts Gd's filled 4f states about 3 eV too high, and its empty ones too low.", "The shares of the highest filled and the lowest empty state are means over any states that are degenerate with them. Those within 0.3 eV can differ, since a flatter band nearby can outweigh that state.", "The rest of the states lies in shells that aren't named, such as most elements' outer s, or in no orbital, as between the atoms. At the lowest empty state it is so large that the named shells are a poor description. Most metals' empty p shells aren't projected on, so their neighbours' counts and shares take in part of that weight.", "The d shells of Gd and Y are wide enough to take in part of the neighbours' states, so their weight in the filled states can be too high.", "These states are calculated without spin–orbit coupling, which would split Gd 4f and Se 4p.", "The remaining notes are on the crystal's structure and ground state.", "The gap in r²SCAN is typically 20 to 30% too narrow, by our tests.", "r²SCAN can choose the wrong magnetic order, or give one to a crystal that really has none."], "structure": {"cell": {"a": 9.615, "b": 9.62, "c": 4.306}, "sites": [["Ag", "4c", 0.25, 0.25, 0], ["Gd", "2a", 0, 0, 0.2169], ["Y", "2b", 0, 0.5, 0.7796], ["Se", "4d", 0.2031, 0, 0.7244], ["Se", "4e", 0, 0.2999, 0.2716]], "relaxed_in": "r²SCAN", "starting_structure": "a calculated one from the Open Quantum Materials Database"}, "values": {"filled_shells": {"Ag 4d": {"electrons_per_atom": 9.8, "centre_eV": -3.71, "lower_mark_eV": -4.6, "upper_mark_eV": -2.0}, "Gd 5d": {"electrons_per_atom": 1.8, "centre_eV": null, "lower_mark_eV": null, "upper_mark_eV": -1.3}, "Gd 4f": {"electrons_per_atom": 7.1, "centre_eV": -5.24, "lower_mark_eV": -5.3, "upper_mark_eV": -5.2}, "Y 4d": {"electrons_per_atom": 1.8, "centre_eV": null, "lower_mark_eV": null, "upper_mark_eV": -1.4}, "Se 4p": {"electrons_per_atom": 4.8, "centre_eV": -2.68, "lower_mark_eV": -4.6, "upper_mark_eV": -0.8}}, "shares_within_0.3_eV_of_the_valence_band_top_percent": {"Se 4p": 77, "Ag 4d": 18, "Y 4d": 1, "the rest": 3}, "shares_within_0.3_eV_of_the_conduction_band_bottom_percent": {"Gd 5d": 25, "Y 4d": 19, "Gd 4f": 13, "Se 4p": 7, "Ag 4d": 1, "the rest": 35}, "shares_of_the_highest_filled_state_percent": {"Se 4p": 80, "Ag 4d": 18, "the rest": 2}, "shares_of_the_lowest_empty_state_percent": {"Y 4d": 19, "Gd 5d": 18, "Se 4p": 7, "Gd 4f": 2, "Ag 4d": 1, "the rest": 53}}, "ground_state": {"method": "r²SCAN", "program": "our DFT code", "energy_above_hull_meV_per_atom": 0, "magnetic_order": "antiferromagnetic"}, "notes_on_the_results": {"notes": ["Part of Gd 5d lies far down, among the s bands, which pull its lower mark down to −11.5 eV, and can pull its centre too, which comes out at −3.67 eV, so neither is given as a value.", "Part of Y 4d lies far down, among the s bands, which pull its lower mark down to −11.1 eV, and can pull its centre too, which comes out at −3.57 eV, so neither is given as a value.", "Energies are from the valence-band top, and states are counted down to −12 eV, or −17 for Gd 5d, Y 4d and Se 4p. A shell may have gaps between its marks, so its centre is a mean and needn't be a level. Weight in a distant band can pull a mark far out, and the centre too."]}, "run_times": {"this_property": ["Our DFT code, r²SCAN single point with density of states (16 atoms, 4×4×4 k-mesh, 8×8×8 k-mesh for the density of states, spin-polarised): 76 s on 16 vCPUs (AMD EPYC)."]}}